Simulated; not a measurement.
{"formula": "Gd2Si2O7", "space_group": "Pnma", "property": "vacancy", "of": {"defect": "O vacancy", "site": ["O", "4c", 0.0796, 0.25, 0.442], "charge": 0}, "method": {"name": "r²SCAN supercell, relaxed in a fixed cell", "program": "dft", "known_error": "In 25 pure metals the vacancy's energy was 0.3 eV from the measured one on average and up to 1.1 eV off, and O's in twelve oxides 0.8 eV and up to 1.9; no alloy or metallic compound was checked, and of magnetic compounds only two oxides, whose O vacancies were 0.3 and 0.9 eV too high."}, "notes": ["It is in an antiferromagnetic supercell of 88 atoms that repeats every 9.7 Å.", "In the compound the chemical potential of O is at most its element's, and wherever it is lower, the vacancy costs less by as much.", "Only the neutral defect was calculated, though in a crystal with a gap a charged one may cost less.", "An element's sites are numbered in the order in which the structure lists them.", "The remaining notes are on the crystal's structure and ground state.", "The gap in r²SCAN is typically 20 to 30% too narrow, by our tests.", "r²SCAN can choose the wrong magnetic order, or give one to a crystal that really has none."], "caution": "The crystal's structure or ground state is in some doubt; see the notes after the results.", "structure": {"cell": {"a": 13.864, "b": 8.29, "c": 5.066}, "sites": [["Gd", "8d", 0.1255, 0.0082, 0.1617], ["Si", "4c", 0.18, 0.25, 0.6233], ["Si", "4c", 0.461, 0.25, 0.1237], ["O", "4c", 0.0796, 0.25, 0.442], ["O", "4c", 0.1546, 0.25, 0.9328], ["O", "4c", 0.4011, 0.25, 0.8503], ["O", "8d", 0.0471, 0.584, 0.7891], ["O", "8d", 0.2317, 0.0883, 0.5162]], "relaxed_in": "r²SCAN", "starting_structure": "a measured one from the Crystallography Open Database"}, "values": {"formation_energy_with_its_atom_put_in_its_element_eV": 5.93, "the_same_with_no_atom_moved_eV": 6.7, "element_as": "O₂ molecules", "change_of_net_moment_muB": 0.0}, "ground_state": {"method": "r²SCAN", "program": "dft", "energy_above_hull_meV_per_atom": 0, "magnetic_order": "antiferromagnetic", "kind_of_order_is_decided_in_this_method": false}, "notes_on_the_results": {"notes": ["Of the sites that DFT relaxed, the cheapest is O1.", "Relaxing moves the nearest atoms: 2 Si by 0.33 Å inwards on average. The distances that shorten by 0.4 Å or more, to under 3.6 Å, are 1 Si–Si from 3.28 to 2.60 Å, 2 O–Si from 3.88 to 3.40 Å and 4 O–Si from 4.03 to 3.53 Å.", "The crystal's gap in r²SCAN is 4.96 eV, and the vacancy leaves 2.0 electrons in it, about 0.9 eV above the valence band. Its empty levels lie down to about 0.2 eV under the conduction band.", "A learned potential (PET-OMat) gave DFT its first guesses, and found no other low minimum by pushing the atoms around this vacancy. From the undistorted crystal, DFT reached the same energy. Also relaxed: O5, 0.13 eV higher (its largest move is Si's 0.24 Å and its highest filled level lies about 1.9 eV above the valence band); another O5, 0.13 eV higher (its largest move is Si's 0.24 Å and its highest filled level lies about 1.9 eV above the valence band); O4, 0.16 eV higher (its largest move is Si's 0.21 Å and its highest filled level lies about 1.8 eV above the valence band); another O4, 0.16 eV higher; O2, 0.18 eV higher; O3, 0.25 eV higher.", "The remaining notes are on the crystal's structure and ground state.", "The crystal's relaxation began in space group Pna2_1 with 44 atoms in the primitive cell, and ended within 0.03 Å of the higher symmetry of space group Pnma.", "The magnetic order is undecided, since the lowest states are too close to rank with confidence."]}, "run_times": {"this_property": ["The learned potential PET-OMat, relaxations of a supercell with a vacancy (87 atoms, 7 defect positions): 2.5 min on 16 vCPUs (AMD EPYC).", "r²SCAN relaxation in a fixed cell, 9 runs (8 k-points, spin-polarised): from 88 s (87 atoms, 5 steps) to 2.3 min (87 atoms, 9 steps) on 16 vCPUs (AMD EPYC), summing to 15 min.", "r²SCAN single point, 12 runs (spin-polarised): from 26 s (44 atoms, 16 k-points) to 1.9 min (87 atoms, 16 k-points) on 16 vCPUs (AMD EPYC), summing to 14 min.", "Together these used 8.4 vCPU-hours.", "Its runs, timed or not, include those on the perfect crystal, but not any shared ones behind its element's energy."]}}